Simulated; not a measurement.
{"formula": "Sc6ZnAs2", "space_group": "P-62m", "property": "a calculation that gave no result", "of": {"calculation": "magnetocrystalline anisotropy", "settings": {"functional": "r2SCAN", "self-consistent": false}}, "method": {"name": "magnetocrystalline anisotropy, for the crystal as relaxed in r²SCAN", "program": "dft"}, "notes": ["The remaining notes are on the crystal's structure and ground state.", "r²SCAN can give a metal moments that are too large, or that the real one lacks, and can choose the wrong order."], "structure": {"cell": {"a": 7.332, "c": 3.978}, "sites": [["Sc", "3f", 0.4136, 0, 0], ["Sc", "3g", 0.7488, 0, 0.5], ["Zn", "1a", 0, 0, 0], ["As", "2d", "1/3", "2/3", 0.5]], "relaxed_in": "r²SCAN", "starting_structure": "a calculated one from the Alexandria database"}, "ground_state": {"method": "r²SCAN", "program": "dft", "energy_above_hull_meV_per_atom": 30, "magnetic_order": "ferromagnetic"}, "notes_on_the_results": {"notes": ["The anisotropy is not settled, since the spins' response to spin–orbit coupling could not be solved."]}, "run_times": {"this_calculation": ["r²SCAN single point with force-theorem magnetic anisotropy, stopped by an error (9 atoms, 250 k-points, spin-polarised): 66 s on 16 vCPUs (AMD EPYC)."]}}